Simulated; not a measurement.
{"formula": "C12H12Cl4N2Pd", "space_group": "P-1", "property": "relaxed structure and formation energy", "method": {"name": "r²SCAN+rVV10", "program": "dft", "known_error": "On molecular and organic crystals with hydrogen in our tests, none with a Hubbard U, it put 14 formation energies 0.1 eV per atom below their measured enthalpies, and made volumes 5% too small, on average. Its competing phases and elements may have used any of our builds. Put on one zero, their energies agreed within 0.13 meV per atom in nine of ten, but about one magnetic run in fifty ended in another state."}, "notes": ["The hull is built from a list of measured and predicted phases of these elements, in the same method. Most of those were relaxed by a learned potential and then loosely by DFT, which in a few left the potential's cell as it was.", "In our tests the cohesive energies of 22 transition metals missed by 0.4 eV per atom on average, and a compound carries its elements' errors in proportion.", "The formation energy leaves out zero-point energy, which matters with so much hydrogen, and in our tests those of compounds rich in N–H bonds lay 0.06 to 0.19 eV per atom below their measured enthalpies.", "The cohesive energy is relative to free atoms, and not to free molecules.", "An organic compound can lie far above the hull and still keep, since its bonds change only over high barriers.", "The groups are judged by their atoms' distances, and leave out bonds to metals.", "A label such as H1 counts that element's sites, in the structure's order.", "The formation energy is relative to N₂ molecules, H₂ molecules, fcc Pd (ferromagnetic in r²SCAN+rVV10, unlike the real metal; the moments lower that metal by about 10 meV per Pd atom), graphite and Cl₂ molecules.", "Our list of phases has no other structure of this formula, so none was compared."], "caution": "Some of these results are doubtful; see the notes after them.", "values": {"formation_energy_eV_per_atom": -0.209, "energy_above_hull_meV_per_atom": 179, "cohesive_energy_eV_per_atom": 4.72, "band_gap_eV": 1.36, "gap_is_direct": false, "least_direct_gap_eV": 1.4, "density_g_per_cm3": 2.06, "volume_Å3_per_atom": 11.26, "magnetic_order": "none", "covalent_groups_of_non_metals_per_formula_unit": {"C12H12N2": 1}, "dimensions_of_bonding": 0, "is_polar": false, "nearest_neighbours_Å": {"N–H": 1.03, "H–C": 1.08, "C–C": 1.35, "Pd–Cl": 2.32}, "neighbours": {"N": "1 H at 1.03 Å and 2 C at 1.34 Å (C–N–C 123°)", "H1, H3, H4, H5 and H6": "1 C at 1.08 to 1.09 Å", "H2": "1 N at 1.03 Å, facing 1 Cl at 2.33 Å (N–H···Cl 141°)", "Pd": "4 Cl (2 at 2.32 and 2 at 2.33 Å) [PdCl₄ square]", "C1 and C3": "1 H at 1.08 Å, 1 N at 1.34 Å and 1 C at 1.37 Å (N–C–C 119 to 120°)", "C2, C5 and C6": "1 H at 1.08 to 1.09 Å and 2 C at 1.35 to 1.45 Å (C–C–C 120 to 125°)", "C4": "3 C (1 at 1.40, 1 at 1.41 and 1 at 1.45 Å)", "Cl1 and Cl2": "1 Pd at 2.32 to 2.33 Å"}, "lowest_mixture_of_other_formulas": [{"formula": "(NH4)2PdCl4", "space_group": "P422", "share_of_atoms": 0.484, "formation_energy_eV_per_atom": -0.715, "structure_is_from": "our own calculations"}, {"formula": "C", "share_of_atoms": 0.355}, {"formula": "CH4", "space_group": "I-43m", "share_of_atoms": 0.161, "formation_energy_eV_per_atom": -0.258, "structure_is_from": "the Materials Project"}], "energy_above_that_mixture_meV_per_atom": 179}, "measured": ["Measured at 193 K: a = 6.995 Å, b = 7.032 Å, c = 8.288 Å, α = 69.20°, β = 74.36° and γ = 77.60° (Adams et al., Crystal Growth & Design, 2006; COD 4504607). The relaxed volume is 4.0% smaller. In the measured cell, the relaxed fractional coordinates put every atom but H within 0.17 Å of its measured place, and every H within 0.36 Å. A measured place of H is often rough, above all where it was found with X-rays, which hardly see H and put it too near the atom that it is bonded to.", "Measured: volume 11.74 Å³/atom (193 K, diffraction)."], "structure": {"cell": {"a": 6.682, "b": 7.163, "c": 8.048, "alpha": 71.41, "beta": 74.4, "gamma": 78.68}, "sites": [["N", "2i", 0.2104, 0.536, 0.7232], ["H", "2i", 0.1287, 0.7168, 0.4873], ["H", "2i", 0.152, 0.6481, 0.7839], ["H", "2i", 0.2696, 0.4545, 0.3284], ["H", "2i", 0.3001, 0.3523, 0.9533], ["H", "2i", 0.4501, 0.1394, 0.3225], ["H", "2i", 0.4542, 0.0766, 0.8154], ["Pd", "1a", 0, 0, 0], ["C", "2i", 0.1985, 0.5704, 0.5518], ["C", "2i", 0.2777, 0.424, 0.4674], ["C", "2i", 0.2976, 0.3632, 0.8169], ["C", "2i", 0.3711, 0.2402, 0.5591], ["C", "2i", 0.3793, 0.212, 0.7383], ["C", "2i", 0.4572, 0.0924, 0.4632], ["Cl", "2i", 0.079, 0.0592, 0.2417], ["Cl", "2i", 0.2481, 0.7217, 0.0238]], "relaxed_in": "r²SCAN+rVV10", "before_relaxation": {"source": "a measured one from the Crystallography Open Database", "space_group": "P-1", "cell": {"a": 6.995, "b": 7.032, "c": 8.288, "alpha": 69.2, "beta": 74.36, "gamma": 77.6}, "sites": [["N", "2i", 0.222, 0.5322, 0.7331], ["H", "2i", 0.1247, 0.6971, 0.5158], ["H", "2i", 0.1748, 0.6234, 0.7856], ["H", "2i", 0.2456, 0.4549, 0.3723], ["H", "2i", 0.3395, 0.3328, 0.9299], ["H", "2i", 0.419, 0.1255, 0.3594], ["H", "2i", 0.4667, 0.0831, 0.7947], ["Pd", "1a", 0, 0, 0], ["C", "2i", 0.1935, 0.572, 0.5708], ["C", "2i", 0.2661, 0.4275, 0.4851], ["C", "2i", 0.3217, 0.355, 0.8171], ["C", "2i", 0.3705, 0.2398, 0.5667], ["C", "2i", 0.3975, 0.2061, 0.7365], ["C", "2i", 0.4471, 0.0905, 0.4706], ["Cl", "2i", 0.0714, 0.0547, 0.2361], ["Cl", "2i", 0.2379, 0.7118, 0.0302]]}}, "notes_on_the_results": {"notes": ["DFT reaches this structure both by itself and after a learned potential has taken the relaxation's first steps. No distortion of lower symmetry was looked for, except any that an order of spins or orbitals brings, so the crystal may be unstable against one.", "The strongest bonds, judged by their lengths, form separate C₁₂H₁₂N₂ and PdCl₄ groups, and the shortest contact between those is H–Cl at 2.33 Å. Between atoms other than H it is Pd–C at 3.13 Å.", "No moments survive from a start with parallel spins.", "Holding a net 2 μB per Pd in place of 0 costs 1.7 eV with no atom moved, so that wasn't relaxed.", "The band gap is indirect, from the zone-boundary point k = (0, 0.5, 0.5) to the zone-boundary point k = (0, 0, 0.5). The least direct gap lies at the zone-boundary point k = (0, 0, 0.5). Here k is in the reciprocal axes of the conventional cell.", "In our tests on crystals of molecules, so narrow a gap in r²SCAN+rVV10 was typically 25 to 40% narrower than HSE06's."]}, "run_times": {"relaxation_and_ground_state": ["The learned potential PET-MAD, first guess at the structure, which DFT may not use (31 atoms): 18 s on 4 vCPUs (AMD EPYC).", "r²SCAN+rVV10 single point, 3 runs (31 atoms, spin-polarised): from 9 s (36 k-points) to 42 s (144 k-points) on 16 vCPUs (AMD EPYC), summing to 63 s.", "r²SCAN+rVV10 relaxation, 4 runs (31 atoms): from 11 s (36 k-points, 3 steps) to 28 s (36 k-points, 12 steps) on 16 vCPUs (AMD EPYC), summing to 71 s.", "r²SCAN+rVV10 single point with band energies, 2 runs (31 atoms, 36 k-points): 10 s (bands at 29 k-points) and 17 s (bands at 118 k-points) on 16 vCPUs (AMD EPYC).", "Together these used 44 vCPU-minutes."]}}